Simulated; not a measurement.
{"formula": "Y3Pt2Ga7", "space_group": "Cmmm", "property": "optical response and colour of a metal", "method": {"name": "r²SCAN", "program": "dft", "known_error": "In our tests on 21 metals, its reflectance near 633 nm missed the measured one by 4 percentage points in the median, but by 19 to 28 in copper, TiN and AuAl₂, and in an earlier test by 38 in VN."}, "notes": ["The spectrum is that of independent particles, without local fields or spin–orbit coupling. The free electrons' damping isn't calculated, but taken as 0.1 eV. The transitions between bands are smeared by 0.1 eV, and their lifetimes, which would smooth peaks and dips, are left out.", "A reflectance is a flat surface's at normal incidence, and the colour is that of its mirror reflection in daylight. They and ε are means over polarisations. The film is free-standing and has that mean ε, and the sunlight is AM1.5G. The sphere is far smaller than the wavelength, and a value for a range is a mean over photon energy.", "The lowest plasmon is taken as the first energy at which ε₁ rises through zero with an ε₂ under 2, or under 5 if that zero is sharp. The strongest peak of energy loss can lie far higher. Over 8 eV ε₁ often grazes zero, so the plasmon can be many eV wide, and another zero could have counted. Its energy hasn't been tested against measurement."], "values": {"unscreened_plasma_energy_of_free_electrons_eV": 4.41, "least_unscreened_plasma_energy_over_polarisations_eV": 2.58, "polarisation_of_plasmon_and_onset": "along c", "lowest_plasmon_eV": 14.25, "interband_onset_eV": null, "reflectance_percent": {"450 nm": 53, "550 nm": 58, "633 nm": 61, "650 nm": 62}, "permittivity_at_633_nm": {"ε1": -6.5, "ε2": 21}, "interband_ε2": {"0.5 eV": 49, "0.75 eV": 34, "1 eV": 39, "1.25 eV": 34, "1.5 eV": 32, "2 eV": 20, "3 eV": 9.7, "5 eV": 9.7}, "plasmonic_quality_−ε1/ε2_at_633_nm": 0.31, "colour_CIELAB": {"L*": 81, "a*": -1, "b*": 6, "C*": 6}, "sunlight_absorbed_by_an_opaque_piece_percent": 38, "daylight_through_a_10_nm_film_percent": 24, "width_of_hyperbolic_range_eV": 0.0, "absorption_of_a_small_sphere_in_water_um2_per_um3": {"400 to 700 nm": 19, "700 to 1350 nm": 4.6}, "mean_interband_ε2_from_800_to_2500_nm": 37}, "structure": {"cell": {"a": 4.205, "b": 26.31, "c": 4.204}, "sites": [["Y", "2a", 0, 0, 0], ["Y", "4j", 0, 0.3184, 0.5], ["Pt", "4i", 0, 0.1319, 0], ["Ga", "2c", 0.5, 0, 0.5], ["Ga", "4i", 0, 0.2251, 0], ["Ga", "4i", 0, 0.4187, 0], ["Ga", "4j", 0, 0.0813, 0.5]], "relaxed_in": "r²SCAN", "starting_structure": "a calculated one from the Alexandria database"}, "ground_state": {"method": "r²SCAN", "program": "dft", "energy_above_hull_meV_per_atom": 32, "magnetic_order": "none"}, "notes_on_the_results": {"notes": ["The free electrons' plasma energy is 4.41 eV (5.1 along a, 2.6 along b and 5.1 along c). The plasmon is given for light polarised along c, where the crystal conducts best. That polarisation's ε₁ first rises through zero at 3.32 eV, but with an ε₂ of 6.7 that is too damped to count as a plasmon. The lowest zero that is sharp, or has little loss, is the plasmon at 14.25 eV.", "For light polarised along c, the ε₂ of the transitions between bands is already over 1 at 0.3 eV, the lowest energy that is looked at, so no onset is given. A clear window, in which it stays under 1 just above the plasmon, is looked for only where the plasmon lies under 5 eV.", "At 633 nm, depending on the polarisation, it reflects 60% along a, 63% along b and 62% along c, a contrast of 3 points.", "The absorption of a small sphere of it in water has no strong, clear peak between 0.5 and 5 eV, but rises to 52 μm² per μm³ by 5 eV. The sphere's plasmon needs ε₁ near −3.5 and a small ε₂.", "From 3.33 eV to 4.89 eV, ε₁ is negative for one polarisation and positive for another, and that is the widest of several such stretches. But to count as hyperbolic it has to be larger in size than ε₂ in both, and no such range is 0.05 eV wide. Within that stretch it comes nearest at 4.24 eV, where ε is 0.65 + 10i along a, −2.0 + 11i along b and 2.2 + 9.9i along c."]}, "run_times": {"this_property": ["r²SCAN single point with independent-particle optics (12 atoms, 240 k-points, 176 bands, k·p interpolation between the k-points): 3.4 min on 4 vCPUs (AMD EPYC)."]}}